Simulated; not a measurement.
{"formula": "PdRhSe4", "space_group": "P2/m", "property": "phonon-limited electrical resistivity", "method": {"name": "Harmonic phonons and their coupling to the electrons by linear response in r²SCAN, without spin–orbit coupling, and then the Boltzmann equation, whose result our own script scales to the converged plasma energy", "program": "dft", "known_error": "In our tests it gave 0.35 to 1.6 times the measured resistivities of 37 compounds, and typically 0.85 times."}, "notes": ["The mesh of phonons stands for a supercell 13 Å wide. The electrons' smearing of 0.4 eV, with which the phonons were calculated, can hide a weak charge-density wave. For the sums over the Fermi surface, the phonons and their coupling were interpolated onto a much denser mesh.", "The resistivity that is given without an axis is the inverse of the conductivity's mean over directions, the mean free path is a mean too, and the plasma energy a root mean square.", "In our tests on 20 superconductors, λ in r²SCAN was typically 1.5 times the value inferred from experiment."], "caution": "Some of these results are doubtful; see the notes after them.", "values": {"resistivity_300K_microohm_cm": 25, "principal_resistivity_300K_microohm_cm": [20, 21, 42], "directions_of_principal_resistivity": ["at 17° to c", "along b", "at 14° to a"], "resistivity_rise_300K_percent_per_K": 0.36, "resistivity_77K_microohm_cm": 4.2, "resistivity_of_8nm_wire_along_best_of_three_axes_300K_microohm_cm": 47, "current_weighted_mean_free_path_300K_nm": 11, "drude_lifetime_300K_fs": 15, "electronic_thermal_conductivity_by_wiedemann_franz_300K_W_per_m_K": 30, "plasma_energy_eV": 3.7, "principal_plasma_energy_eV": [2.8, 3.7, 4.4], "directions_of_principal_plasma_energy": ["at 22° to a", "along b", "at 25° to c"], "root_mean_square_fermi_speed_1e6_m_per_s": 0.65, "states_of_both_spins_at_fermi_level_per_eV_per_atom": 0.25, "electron_phonon_coupling_lambda": 0.27, "transport_electron_phonon_coupling": 0.29, "phonon_energy_below_which_half_of_the_transport_coupling_lies_meV": 14, "phonon_energy_below_which_half_of_the_resistivity_at_77K_lies_meV": 12}, "structure": {"cell": {"a": 4.957, "b": 3.708, "c": 6.421, "beta": 91.68}, "sites": [["Pd", "1a", 0, 0, 0], ["Rh", "1f", 0, 0.5, 0.5], ["Se", "2m", 0.2636, 0, 0.3497], ["Se", "2n", 0.2555, 0.5, 0.835]], "relaxed_in": "r²SCAN+rVV10", "starting_structure": "a calculated one from the Alexandria database"}, "ground_state": {"method": "r²SCAN+rVV10", "program": "dft", "energy_above_hull_meV_per_atom": 18, "magnetic_order": "none"}, "notes_on_the_results": {"notes": ["The values aren't for the structure given, but for the one to which it relaxes again in r²SCAN without dispersion forces, where its volume is 2.6% larger.", "The density of states is averaged over much less than 0.1 eV, and a mean over that range differs from it.", "In μΩ cm, the resistivity is 1207 times the transport coupling, λ_tr, over the square of the plasma energy in eV, times 0.96 for how fully 300 K excites the phonons, and times 1.00 for the rest: the current favours the states that scatter least, and the bands change within kT of the Fermi level. The rise with temperature and the value at 77 K are by Ziman's formula, which at 77 K lay 10 to 80% above the full Boltzmann equation in our tests.", "The wire is a square one along b, the best of three directions at right angles, whose walls scatter every electron diffusely. Wires in other directions may differ: in our two tests on cubic metals, they gave up to 7% more in NiAl, and about twice as much in ReO₃.", "The mean free path isn't scaled to the converged plasma energy, and its convergence with the mesh for the Fermi surface wasn't checked. With an eighth of the points on the mesh for the Fermi surface, the resistivity comes out within 1%, and changes by up to 2% along single directions, and the wire's differs by under 1%. The full mesh's density of states is within 3% of the converged one. There were 2 runs, in which the phonons' mesh, the k-points and the Fermi surface's mesh stood for supercells of the following widths. At 11, 33 and 89 Å, the softest phonons depended much on their interpolation, and λ was 0.26. The run at 13, 39 and 103 Å gave this result. At q = (0, 0, 0.5), q = (0, 0.5, 0), q = (0.5, 0, −0.5), q = (0.5, 0.5, 0) and q = (0.5, 0.5, −0.5) in the reciprocal axes of the cell that is given, where a distortion would double the primitive cell, the phonons are merely interpolated, so an instability there could be missed."]}, "run_times": {"this_property": ["r²SCAN single point (6 atoms, 72 k-points): 4 s on 4 vCPUs (Intel Xeon).", "r²SCAN relaxation, 2 runs (6 atoms): 13 s (300 k-points, 9 steps) and 26 s (672 k-points, 5 steps) on 16 vCPUs (Intel Xeon).", "r²SCAN DFPT electron–phonon coupling with its ground state, Boltzmann resistivity and Eliashberg equations, 2 runs (6 atoms): 13 min (486 k-points, 18-point q-mesh, 9,216-point fine k- and q-mesh) and 19 min (324 k-points, 12-point q-mesh, 6,144-point fine k- and q-mesh) on 60 vCPUs (Intel Xeon).", "Together these used 32 vCPU-hours."]}}